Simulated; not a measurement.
{"formula": "RbGdMgSe3", "space_group": "Cmcm", "property": "altermagnetism and spin splitting", "method": {"name": "r²SCAN+rVV10", "program": "dft", "known_error": "Its classing of a given order agreed with a second analysis for all 137 antiferromagnets in our tests, so it is as sure as the calculated order and structure."}, "notes": ["The remaining notes are on the crystal's structure and ground state.", "The gap in r²SCAN+rVV10 is typically 20 to 30% too narrow, by our tests.", "r²SCAN+rVV10 can choose the wrong magnetic order, or give one to a crystal that really has none."], "values": {"is_altermagnet": false, "largest_spin_moment_within_a_sphere_μB": 6.99, "best_other_order_less_best_altermagnet_meV_per_magnetic_atom": -1.5}, "structure": {"cell": {"a": 4.254, "b": 15.002, "c": 11.187}, "sites": [["Rb", "4c", 0, 0.2583, 0.25], ["Gd", "4a", 0, 0, 0], ["Mg", "4c", 0, 0.5388, 0.25], ["Se", "4c", 0, 0.9401, 0.25], ["Se", "8f", 0, 0.375, 0.5567]], "relaxed_in": "r²SCAN+rVV10", "starting_structure": "a calculated one from the Alexandria database"}, "ground_state": {"method": "r²SCAN+rVV10", "program": "dft", "energy_above_hull_meV_per_atom": 40, "magnetic_order": "antiferromagnetic"}, "notes_on_the_results": {"notes": ["In the calculated order, spins are opposed in all of the Gd–Gd pairs at 4.25 Å and in all at 5.59 Å. The real crystal's pattern can be another.", "It isn't an altermagnet, since a translation takes one spin's atoms to the other's, which makes the two spins' bands the same at every k-point. Of the orders that were searched, the best altermagnet lies 1.5 meV per Gd higher. That compares the best order of each sort on the structure and k-points of the search's rougher runs, and so leaves out what each gains by relaxing."]}}